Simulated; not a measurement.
{"formula": "TiNBr", "space_group": "Pmmn", "property": "point defect", "of": {"defect": "interstitial Br"}, "method": {"name": "r²SCAN+rVV10 supercell at one k-point, searched from several starting structures in PBEsol, relaxed in VASP, given its energies by single points in our DFT code, corrected for its size, and set against HSE06's band edges", "program": "VASP 6.6.1 for the supercells' structures, with our DFT code for their energies, our DFT code for the band edges and the permittivity, and pydefect 0.10.1 for the correction", "known_error": "This sort of defect wasn't checked systematically, but donors' levels deeper than 0.1 eV were 0.4 eV from measured ones on average, and anion vacancies' 0.6 eV; formation energies were 0.5 eV off for Schottky and Frenkel pairs, nearly all in halides, and a like calculation of neutral oxygen vacancies was 0.8 eV off. All those tests but the oxygen vacancies' had VASP's energies for the supercells, and not our DFT code's. The cells weren't relaxed again in our DFT code, which would usually change the energies only slightly. A capture's relaxation and emission peak are more sensitive to that."}, "notes": ["Charges from +1 to −1 were calculated, in a supercell of 48 atoms whose images lie 10.3 Å apart. There, at one mean-value k-point, away from Γ, VASP relaxed twelve defect structures with PBEsol, and then, with r²SCAN+rVV10, the best at each charge that the defect held. A relaxation stops, often at its first step in the second functional, once it is predicted to gain under 4 meV more in the first or 8 meV in the second, and that gain is counted. One that runs out of steps may have up to 50 meV left. The size correction (after Kumagai and Oba) uses a static permittivity of 5 to 78 by axis.", "Each charge's spin was chosen at a k-point that splits degenerate levels, and in PBEsol unless another came close there, so a higher one may be the true one. Only its likeliest places were calculated, so a lower one may have been missed. Only the nearest neighbours are listed, so longer bonds may be left out."], "caution": "The crystal's structure or ground state is in some doubt; see the notes after the results.", "values": {"host_band_gap_eV": 1.6, "stable_charges": [1, -1], "transition_levels": [{"charges": "+1/-1", "above_valence_band_eV": 1.1, "below_conduction_band_eV": 0.5}], "formation_energy_with_fermi_level_at_valence_band_top_eV": {"+1": 1.64, "0": 2.95, "-1": 3.85}, "formation_energy_with_fermi_level_in_mid_gap_eV": 2.44, "growth_for_these_energies": {"chemical_potentials_from_elements_at_0_K_eV": {"Br": -0.87}, "in_equilibrium_with": ["solid TiBr₄ (structure by analogy)", "solid TiN from the Materials Project"]}, "capture_of_a_carrier": {"charge_before": -1, "captures": "hole", "zero_phonon_line_eV": 0.89, "relaxation_energy_eV": null, "mean_phonon_energy_meV": null, "huang_rhys_factor": null, "classical_barrier_to_nonradiative_capture_eV": null, "emission_peak_if_radiative_eV": null, "emission_width_at_300_K_eV": null}}, "structure": {"origin_choice": 2, "cell": {"a": 3.354, "b": 3.913, "c": 8.333}, "sites": [["Ti", "2a", 0.25, 0.25, 0.0903], ["N", "2b", 0.25, 0.75, 0.041], ["Br", "2b", 0.25, 0.75, 0.6718]], "relaxed_in": "r²SCAN+rVV10", "starting_structure": "a measured one from the Crystallography Open Database"}, "ground_state": {"method": "r²SCAN+rVV10", "program": "our DFT code", "energy_above_hull_meV_per_atom": 0, "magnetic_order": "none"}, "notes_on_the_results": {"notes": ["Aligned by the mean electrostatic potential, HSE06's valence-band top lies 0.35 eV below r²SCAN+rVV10's, and its conduction-band bottom 0.36 eV above r²SCAN+rVV10's, whose gap is 0.89 eV with the supercell's settings. Unless it is said below, a deep level stays put while those edges move, so its depth changes by that edge's shift.", "The formation energies and levels are from single points in our DFT code with r²SCAN+rVV10, at the same k-point, on the structures that VASP relaxed: the perfect cell's and the defect's at charges of +1, 0 and −1. The elements' energies are our DFT code's too, as the chemical potentials are. The structures, the spins, the orbitals that decide which states count and the relaxation that follows a capture are VASP's. So are r²SCAN's own gap and band edges above.", "The level (+1/−1) takes more than one electron at once (negative U), and there the charge 0 lies 0.21 eV higher.", "At a charge of −1, it has 2 Ti at 2.62 Å, 1 N at 2.65 Å and 3 Br at 3.02 to 3.16 Å, and 2 Br atoms have moved 0.8 Å away from it. At a charge of +1, it has 2 Br at 2.39 to 2.88 Å, and one Br atom has moved 1.2 Å away from it.", "By these energies the crystal can't form from Br₂ and N₂ at 1000 K and 1 bar (−1.08 eV for Br and −1.03 eV for N), so the growth that needs the least of those gases is taken, whether or not it is the best. From its element at 0 K, whatever else that would form, it costs 0.87 eV less.", "At a charge of −1 the defect can capture a hole from the valence-band top, which frees 0.89 eV. The energy that the atoms then give to phonons is uncertain, since before they move the captured carrier may lie partly in a band, so it isn't given, and nor is what follows from it. Any error in HSE06's gap passes into these energies. This capture is at the level (0/−1), 0.89 eV above the valence-band top and 0.71 eV below the conduction-band bottom. That isn't among the levels above, since the state at a charge of 0 misses being stable by 0.21 eV where it comes nearest. In that state, with one unpaired electron and 79% of the atoms' spin on two Br, it has 2 Br at 2.64 to 3.09 Å, 2 Ti at 2.84 to 2.87 Å and 2 N at 3.06 Å, and one Br atom has moved 1.3 Å away from it.", "The remaining notes are on the crystal's structure and ground state.", "At its size, the gap in r²SCAN+rVV10 is typically 20 to 40% too narrow, by our tests, and can be under half the real one."]}, "run_times": {"this_property": ["Our DFT code, r²SCAN single point, 2 runs (6 atoms): 5 s (336 k-points) and 7 s (80 k-points) on 4 vCPUs.", "Our DFT code, r²SCAN single point with band energies, 2 runs (6 atoms, 210 k-points): 4 s (bands at 12 k-points) and 13 s (bands at 219 k-points) on 4 vCPUs.", "Our DFT code, HSE06 single point (6 atoms, 128 k-points): 12 s on 16 vCPUs (Intel Xeon).", "Our DFT code, r²SCAN single point with band energies (6 atoms, 216 k-points, bands at 4 k-points): 7 s on 4 vCPUs (Intel Xeon).", "Our DFT code, r²SCAN DFPT Γ-point phonons, permittivity and Born charges with their ground state (6 atoms, 210 k-points, 1,666-point k-mesh for the density and further k-points of its own for the field's response): 2.3 min on 16 vCPUs (Intel Xeon).", "pydefect, finite-size charge corrections, 13 runs: 2 to 3 s each on 4 vCPUs, summing to 30 s.", "Our DFT code, r²SCAN+rVV10 single point, 4 runs (1 k-point): from 19 s (48 atoms) to 42 s (49 atoms, spin-polarised) on 4 vCPUs (Intel Xeon), summing to 1.7 min.", "Our DFT code, r²SCAN+rVV10 single point with band energies (6 atoms, 216 k-points, bands at 4 k-points): 7 s on 4 vCPUs (Intel Xeon).", "Its runs, timed or not, include those on the perfect crystal, and any on an element, but not those behind its hull of competing phases."]}}